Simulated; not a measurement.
{"formula": "Fe4Al13", "space_group": "C2/m", "property": "dilute substitutional solute", "of": {"solute": "Cu"}, "method": {"name": "r²SCAN supercell, relaxed in a fixed cell and corrected for its strain", "program": "dft", "known_error": "In pure non-magnetic metals, plain r²SCAN missed 22 measured heats of solution by 0.13 eV on average and up to 0.5, 32 changes of volume by 0.6 Å³ and up to 3.8, with transition metals' the worst, and 18 bindings with a vacancy by 0.07 eV and up to 0.2, and all three heats at saturation were 0.3 to 0.7 eV too high; no compound was checked; no magnet was checked in this functional."}, "notes": ["An element's sites are numbered in the order in which the structure lists them.", "The remaining notes are on the crystal's structure and ground state.", "r²SCAN can give a metal moments that are too large, or that the real one lacks, and can choose the wrong order."], "caution": "The crystal's structure or ground state is in some doubt; see the notes after the results.", "structure": {"cell": {"a": 15.318, "b": 8, "c": 12.318, "beta": 107.78}, "sites": [["Fe", "4i", 0.0967, 0, 0.5144], ["Fe", "4i", 0.098, 0, 0.8764], ["Fe", "4i", 0.4091, 0, 0.512], ["Fe", "4i", 0.4153, 0, 0.118], ["Fe", "8j", 0.1805, 0.2942, 0.2233], ["Al", "2a", 0, 0, 0], ["Al", "4h", 0, 0.251, 0.5], ["Al", "4i", 0.0207, 0, 0.671], ["Al", "4i", 0.1743, 0, 0.2186], ["Al", "4i", 0.1945, 0, 0.7287], ["Al", "4i", 0.2599, 0, 0.5441], ["Al", "4i", 0.2629, 0, 0.9637], ["Al", "4i", 0.415, 0, 0.7135], ["Al", "4i", 0.4259, 0, 0.9202], ["Al", "4i", 0.4338, 0, 0.3265], ["Al", "8j", 0.0072, 0.2342, 0.1688], ["Al", "8j", 0.1318, 0.2134, 0.3907], ["Al", "8j", 0.1376, 0.2185, 0.0225], ["Al", "8j", 0.1779, 0.2794, 0.8352], ["Al", "8j", 0.1854, 0.2828, 0.6113]], "relaxed_in": "r²SCAN", "starting_structure": "a calculated one from the Materials Project"}, "values": {"heat_of_solution_from_its_element_eV": null, "heat_of_solution_at_saturation_eV": null, "change_of_volume_Å3_per_solute_atom": null}, "ground_state": {"method": "r²SCAN", "program": "dft", "energy_above_hull_meV_per_atom": 0, "magnetic_order": "antiferromagnetic", "kind_of_order_is_decided_in_this_method": false}, "notes_on_the_results": {"notes": ["One atom of Cu took the place of one of Fe or Al in an antiferromagnetic supercell of 204 atoms that repeats every 8.6 Å, and the atoms were relaxed in the fixed cell. Each of 19 unlike sites was calculated.", "With the Cu on Fe2, which might be the cheapest site, the cell gave no energy. The calculation didn't finish. With the Cu on Fe1, a check fails. It changes the moments of atoms over 5.0 Å away by up to 0.7 μB, so the supercell has left the crystal's magnetic state. With the Cu on Fe3, a check fails. It changes the moments of atoms over 5.1 Å away by up to 0.7 μB, so the supercell has left the crystal's magnetic state. With the Cu on Al8, a check fails. It changes the moments of atoms over 5.2 Å away by up to 0.3 μB, so the supercell has left the crystal's magnetic state. With the Cu on Al8 or Al10, a check fails. It changes the moments of atoms over 5.2 Å away by up to 0.3 μB, so the supercell has left the crystal's magnetic state. With the Cu on Al14, a check fails. It changes the moments of atoms over 5.0 Å away by up to 0.4 μB, so the supercell has left the crystal's magnetic state. With the Cu on Al5, a check fails. It changes the moments of atoms over 5.0 Å away by up to 0.3 μB, so the supercell has left the crystal's magnetic state. So the numbers below are only as calculated, and none counts as a value.", "Its heat of solution on Fe4 is −0.56 eV, counted from fcc Cu (space group Fm-3m), so dissolving it gives off heat. That is for the growth of the host that favours the solute most, with a chemical potential, counted from the element at 0 K, of −0.94 eV for Fe, in equilibrium with elemental Al. The heat would be −0.56 eV on Fe1, −0.47 eV on Fe3, −0.29 eV on Al1, −0.06 eV on Fe5, 0.05 eV on Al8, 0.11 eV on Al13, 0.17 eV on Al12, 0.26 eV on Al15, 0.26 eV on Al9, 0.31 eV on Al6, 0.34 eV on Al7, 0.44 eV on Al14, 0.44 eV on Al5, 0.47 eV on Al10, 0.50 eV on Al11, 0.64 eV on Al3, 0.69 eV on Al2 and 0.70 eV on Al4, in the growth that favours each. So those differences needn't be site preferences. The Cu prefers the site of Fe4 to that of Al1 by 0.41 eV where the host is grown poorest in Fe, and the site of Al1 to that of Fe4 by 0.21 eV where it is poorest in Al. At saturation the heat on Fe4 is 0.07 eV, with chemical potentials, counted from the elements at 0 K, of −0.63 eV for Cu and −0.94 eV for Fe, in equilibrium with elemental Al and solid CuAl₂ from the Materials Project. The higher the heat at saturation, the less dissolves.", "With the Cu on Fe4, relaxing moves the nearest atoms: 11 Al by 0.07 Å outwards on average. The Cu stays on the site, and as nearest neighbours has 11 Al at 2.50 to 2.90 Å. By the cell's stress and the host's bulk modulus, each atom of Cu would swell the crystal by 3.9 Å³, or 27% of a mean atom's volume. The Cu has next to no moment.", "On Al1 the Cu would change the volume by −3.8 Å³, and has 8 Al at 2.56 to 2.67 Å and 2 Fe at 2.57 Å. On Fe5 it would change the volume by +4.8 Å³, and has 9 Al at 2.35 to 2.74 Å.", "No site between the atoms was calculated. Each cell that gave an energy was relaxed again after the Cu had been pushed 0.3 Å off its place, so that no symmetry could hold it. That gained no more than 0.02 eV. A lower form may still have been missed. Zero-point motion and the entropy of vibrations are left out.", "The remaining notes are on the crystal's structure and ground state.", "The magnetic order is undecided, since the lowest states are too close to rank with confidence."]}, "run_times": {"this_property": ["Choice of a supercell, 2 runs: 1 to 2 s each on 16 vCPUs (AMD EPYC).", "r²SCAN single point (102 atoms, 96 k-points, spin-polarised): 5.5 min on 16 vCPUs (AMD EPYC).", "r²SCAN single point, 40 runs (spin-polarised): from 4.6 min (102 atoms, 96 k-points) to 11 min (204 atoms, 6 k-points) on 16 vCPUs (AMD EPYC), summing to 5.4 h.", "r²SCAN single point, 19 runs (204 atoms, 48 k-points, spin-polarised): 16 to 70 min each on 32 vCPUs, summing to 11 h.", "r²SCAN relaxation in a fixed cell, 57 runs (204 atoms, 6 k-points, spin-polarised): from 5.2 min (5 steps) to 26 min (9 steps) on 16 vCPUs (AMD EPYC), summing to 11 h.", "r²SCAN relaxation in a fixed cell, with its SCF unconverged, 2 runs (204 atoms, 6 k-points, spin-polarised): 95 min and 8.4 h (3 steps) on 16 vCPUs (AMD EPYC).", "r²SCAN relaxation in a fixed cell, out of memory (204 atoms, 6 k-points, spin-polarised): 12 s on 32 vCPUs (AMD EPYC).", "Together these used 782 vCPU-hours.", "Its runs, timed or not, include those on the perfect crystal, but not any shared ones behind its elements' energies and its competing phases."]}}